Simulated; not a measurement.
{"formula": "InSbS", "space_group": "Cm", "property": "large polarons", "method": {"name": "r²SCAN+rVV10, by Fröhlich's model and Feynman's solution of it, from the band masses, the Born charges and the vibrations at Γ, with the response to a field in r²SCAN", "program": "dft", "known_error": "In our tests on six simple semiconductors and halides, the electrons' coupling lay within 20% of the value that follows from measurements in five (listed by Devreese, arXiv:cond-mat/0004497) and was half of it in CuCl (whose measured phonon we took from memory), and holes, edges of d or f bands and compounds of Pb, Bi or Po weren't tested."}, "notes": ["Spin–orbit coupling is left out. Where an edge is made of the levels of In or Sb, other than s levels, it can change that carrier's mass severalfold, and the other values change with the mass.", "Masses are in electron masses, at the polar phonons' energy from each band edge, and α is the Fröhlich coupling. The model leaves out short-range forces, which can trap a carrier whatever its α.", "Here k is in the reciprocal vectors of the cell that is given.", "The remaining notes are on the crystal's structure and ground state.", "Without spin–orbit coupling, a narrow gap in r²SCAN+rVV10 of a compound of Sb, Te, Hg or Tl can be too wide as well as too narrow."], "caution": "Some of these results are doubtful; see the notes after them.", "values": {"electron_frohlich_coupling": 0.398, "electron_polaron_binding_meV": 9.9, "electron_polaron_mass_m_e": 0.24, "hole_frohlich_coupling": 0.689, "hole_polaron_binding_meV": 17, "hole_polaron_mass_m_e": 0.6, "mean_longitudinal_polar_phonon_meV": 25}, "structure": {"cell": {"a": 12.817, "b": 4.022, "c": 7.246, "beta": 116.95}, "sites": [["In", "2a", 0, 0, 0], ["In", "2a", 0.2284, 0, 0.6379], ["Sb", "2a", 0.2304, 0, 0.0294], ["Sb", "2a", 0.8893, 0, 0.2636], ["S", "2a", 0.4455, 0, 0.7499], ["S", "2a", 0.6428, 0, 0.4222]], "relaxed_in": "r²SCAN+rVV10", "starting_structure": "a calculated one from the Alexandria database"}, "ground_state": {"method": "r²SCAN+rVV10", "program": "dft", "energy_above_hull_meV_per_atom": 70, "magnetic_order": "none"}, "notes_on_the_results": {"notes": ["ε∞ is 10.44 and ε₀ is 16.3, and 1/ε∞ − 1/ε₀, as a mean over directions, is 0.0338. The longitudinal polar modes that screen most lie between 12 and 39 meV. One mean stands for them only roughly.", "Electrons, at a point near k = (0.6, 0, 0.06): the conductivity mass is 0.22, and α uses ⟨√m⟩² = 0.23. Summed over the polar modes, α is 0.40, and with a mean phonon of 25 meV the length √(ħ/2mω) is 25.7 Å. The polaron is bound by 9.9 meV, and its mass is 0.24. By direction and band, the masses run from about 0.15 to 0.48 or more, so one mass stands for them only roughly.", "Holes, at a point near k = (0.44, 0, −0.08): the conductivity mass is 0.51, and α uses ⟨√m⟩² = 0.67. Summed over the polar modes, α is 0.69, and with a mean phonon of 24 meV the length √(ħ/2mω) is 15.5 Å. The polaron is bound by 16.6 meV, and its mass is 0.60. With the band's anisotropy, the coupling is taken to add to the polaron's mass as α = 0.94 would in a round band. By direction and band, the masses run from about 0.22 to 2.8 or more, so one mass stands for them only roughly.", "With so narrow a calculated gap, ε∞ and a light band's mass can be far off, and the polarons' values with them.", "The remaining notes are on the crystal's structure and ground state.", "The crystal lies 70 meV per atom above another structure of this formula, one from our own calculations in space group Pnma."]}, "run_times": {"this_property": ["r²SCAN+rVV10 finite-difference Γ-point phonons with their ground state (6 atoms, 160 k-points): 64 s on 16 vCPUs (AMD EPYC).", "r²SCAN DFPT permittivity and Born charges with their ground state (6 atoms, 160 k-points, further k-points of its own for the field's response): 52 s on 16 vCPUs (AMD EPYC).", "r²SCAN+rVV10 single point with band energies, 2 runs (6 atoms, 60 k-points, bands at 197 k-points): 10 to 12 s each on 16 vCPUs (AMD EPYC).", "r²SCAN+rVV10 single point with band energies, 2 runs (6 atoms, 60 k-points, bands at 1 k-point): 9 s each on 4 vCPUs (AMD EPYC).", "Together these used 38 vCPU-minutes."]}}